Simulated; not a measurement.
{"step": "O3* → O2* + O*", "covered_by": "CO*, 10 in the cell, or 9.9 a nm²", "face": "Rh(111)", "about": "Part of a network of reactions for the thermal atomic layer deposition of Rh on itself. The slab was cut from the crystal at rev-vdW-DF2's lattice (a = 3.811 Å), and is 6.6 Å thick, with its lowest 50% of atoms held. In rev-vdW-DF2's tests of this slab with Cl, CO and an adatom, a finer k-mesh than the energies' moved an energy of adsorption by up to 0.01 eV (0.6%), a wider cell (where the site was the same) by 0.04 eV (2.1%), and more held layers by 0.06 eV (3.0%), where the percentages are of those energies' mean size. The clean slab has no moment in rev-vdW-DF2, but r²SCAN+rVV10 has a magnetic state that is 3 meV an atom lower, which isn't used.", "method": "Plane-wave PAW DFT in our DFT code. rev-vdW-DF2 made the structures and vibrations, from starts that learned potentials proposed, and r²SCAN+rVV10, optB88-vdW and RPBE are single points on those structures. optB88-vdW is close kin to rev-vdW-DF2, so their agreement shows little. RPBE has no dispersion, so it binds large fragments too weakly, to the slab and to each other. A star marks what is adsorbed. Energies are electronic, with no zero-point energy unless they say so. PET-MAD ran with D3 dispersion. The slab is Rh64, with its lowest 32 atoms held, in a cell of 1.01 nm² by 22.5 Å, with a dipole correction. Its k-mesh is 2×2 shifted for structures and 3×3 shifted for energies, which are extrapolated from a Gaussian smearing of 0.2 eV. Each energy had a search for lower electronic states. rev-vdW-DF2's also tested for a magnet, and the other methods have spin only where it found one. In a bond or a structure the slab's atoms are marked (s) and the layer's (l), and z is from the slab's highest atom under the layer alone. Atoms count as bonded within 1.22 times the sum of their covalent radii plus 0.1 Å, and hollows of different stacking aren't told apart. Wavenumbers are with the slab held still, so by the reduced mass the stretch of a bond to one of its atoms is too low, by up to about half where that atom is much the lighter. The layer is held still too, so the stretch of a heavy atom's bond to one of its light atoms can be several times too low. The layer's copies are spectators, and whatever the equation names is added to them. Every structure has that same count, which stay whole on the slab but are arranged anew, and its energy is taken against the layer alone, as its own search arranged it, which needn't be the lowest way. What is added can squeeze the spectators into the rest of a small cell, which can cost more than on a wide face at this coverage. Only a metal atom that is added, bare or in a complex, may bond to spectators, and not if one of its ligands is their like. Any other bond to one counts as another species, and so as another step. Whether such a layer would form, or last at a process's temperature, isn't tested here. Each reactant and product is at its lowest found, in a cell of its own with the whole layer. But O3* was sought by landing the free molecule, so a lower form may lie behind a barrier. A path may pass through such a form, and the values still count from the given one.", "the_layer_alone_in_rev-vdW-DF2": {"copies_by_their_bonds": {"C to 3 Rh": 6, "C to 2 Rh": 2, "C to 1 Rh": 2}}, "search": "The learned potential PET-MAD began 18 scans and 40 guesses with the bonds half made, tried tops in 64 further arrangements of the spectators, and refined the lowest. DFT tried 2 of its lowest paths, and a lower one may exist. Moves between sites, of the spectators too, are taken to be faster than the step.", "known_errors": ["Against 15 barriers of small molecules on Ru, Rh, Ir and NiAl, derived from measurements (three are those of functionals that match molecular beams, one of them RPBE), the mean absolute error was 0.41 eV (46% of the mean size) in rev-vdW-DF2, 0.50 (55%) in r²SCAN+rVV10, 0.35 (39%) in optB88-vdW and 0.16 (18%) in RPBE. On average rev-vdW-DF2 put the 7 from the gas 0.56 eV (77%) too low, the 5 splittings on the surface 0.29 eV (31%) too low and the 3 recombinations 0.28 eV (22%) too high. In rev-vdW-DF2, 29 differences between them of over 0.2 eV (0.87 on average) were 58% off, and 86% had the right sign. So rev-vdW-DF2 missed our pass mark (0.2 eV and 25%, with differences under 50% off and 85% right in sign). RPBE met it. Trends between faces are barely tested. No measured case had a halogen, a precursor or a large ligand, or was on Mo or a silicide.", "That check is of clean faces. Among spectators only two values were checked, water's binding among O on Ru and CO's barrier to burning among O on Rh (with 0.44 of a layer, against the measured 0.5), and the mean absolute error was 0.18 eV (20% of the mean size) in rev-vdW-DF2, 0.33 (37%) in r²SCAN+rVV10, 0.18 (21%) in optB88-vdW and 0.27 (30%) in RPBE. These are too few for a pass.", "A lower arrangement may exist. A fragment that is no step's reactant has seldom had such a start.", "Of 161 random states and tops on covered faces, a search twice as long from another seed found one lower by over 0.1 eV for 29 (18%), by 1.12 eV at most, and only a higher one for 25. It found one for 1 of the 2 that had none.", "In 14 random cases with no spin in the narrower cells, VASP's r²SCAN+rVV10 gave the saddles' heights over their two ends within 0.008 eV of this program's on average (1.0% of their mean size), and 0.04 eV at worst."], "outcome": "The top is a saddle that was converged on DFT's forces, with a negative curvature along its mode. DFT relaxations from its two sides gave the structures before and after it. Those could stop at 0.05 eV/Å, so either may be a shelf and no true minimum.", "top_above_the_reactants_eV": {"covered": {"rev-vdW-DF2": 0.0, "r²SCAN+rVV10": 0.02, "optB88-vdW": 0.0, "RPBE": 0.01, "range": "0.02 eV, of values near zero (0.02 eV without RPBE)"}}, "top_above_the_free_molecule_eV": {"covered": {"rev-vdW-DF2": -2.09, "r²SCAN+rVV10": -2.51, "optB88-vdW": -2.21, "RPBE": -0.68, "range": "1.83 eV, 98% of their mean size (0.42 eV without RPBE)", "signs": "agree"}}, "top_above_the_products_eV": {"covered": {"rev-vdW-DF2": 1.87, "r²SCAN+rVV10": 2.15, "optB88-vdW": 1.95, "RPBE": 1.77, "range": "0.38 eV, 20% of their mean size (0.28 eV without RPBE)"}}, "reaction_energy_eV": {"covered": {"rev-vdW-DF2": -1.87, "r²SCAN+rVV10": -2.12, "optB88-vdW": -1.95, "RPBE": -1.76, "range": "0.36 eV, 19% of their mean size (0.25 eV without RPBE)", "signs": "agree"}}, "entrance": "PET-MAD pressed the molecule through the layer onto the slab and lifted it off in several ways, and DFT relaxed only the highest point of the lowest one or two, with the height of its centre held and springs that keep its bonds from stretching far, which can raise it. A point whose layer then moved by over 0.8 Å is passed over, so the easiest way in may be lower. It lay 5.3 Å from the slab, and at -0.09 eV against the free molecule in rev-vdW-DF2. So no clear barrier over the gas was seen, but the potential may hide one further in.", "rates": {"about": "By transition-state theory, at kT/h over the highest in free energy of the top and the two sides, with no tunnelling, diffusion or count of equivalent paths. Where two fragments meet, a constant is per site, and is to be multiplied by both coverages. The adsorbate's atoms vibrate harmonically on a rigid slab, with imaginary modes and those under 50 cm⁻¹ raised to that, which understates the entropy of what is loosely bound. They leave out the layer's own vibrations and the entropy of its arrangements.", "°C": [200, 300, 400], "forward": {"rev-vdW-DF2_zero_point_change_to_the_top_eV": -0.02, "rev-vdW-DF2_prefactor_over_the_top_at_300_°C_per_s": "9.0e+12", "log10_rate_constant_per_s": {"rev-vdW-DF2": [13.0, 13.1, 13.1], "r²SCAN+rVV10": [12.9, 12.9, 12.9], "optB88-vdW": [13.0, 13.1, 13.1], "RPBE": [13.0, 13.1, 13.1], "range": [0.1, 0.2, 0.2], "range_without_RPBE": [0.1, 0.2, 0.2]}}, "backward": {"rev-vdW-DF2_zero_point_change_to_the_top_eV": -0.04, "rev-vdW-DF2_prefactor_over_the_top_at_300_°C_per_s": "3.3e+13", "log10_rate_constant_per_s": {"rev-vdW-DF2": [-6.2, -2.6, -0.2], "r²SCAN+rVV10": [-9.0, -5.0, -2.2], "optB88-vdW": [-7.0, -3.3, -0.7], "RPBE": [-5.0, -1.7, 0.6], "range": [4.0, 3.3, 2.8], "range_without_RPBE": [2.8, 2.4, 2.0]}}, "from_the_gas": {"about": "Of an ideal gas that is trapped at every collision, and then either leaves or takes this step, on 15 sites a nm². It assumes a free way to where the path begins, which may be a ready hole in the layer, so the real chance may be orders of magnitude lower.", "collisions_per_site_and_s_at_10_Pa": [12000.0, 11000.0, 9800.0], "log10_chance_per_collision_if_the_way_in_is_free": {"rev-vdW-DF2": [0.0, 0.0, 0.0], "r²SCAN+rVV10": [0.0, 0.0, 0.0], "optB88-vdW": [0.0, 0.0, 0.0], "RPBE": [0.0, 0.0, -0.1], "range": [0.0, 0.0, 0.1], "range_without_RPBE": [0.0, 0.0, 0.0]}}}, "in_rev-vdW-DF2": {"apart": {"O3*": "O to 2 Rh; O to 1 Rh", "O*": "O to 3 Rh", "O2*": "O to 2 Rh; O to 1 Rh"}, "along_the_path": {"before": {"eV_against_the_top_on_the_structures_mesh": 0.0, "parting_O1–O2_Å": 1.44, "bonded": "O to 2 Rh; O to 1 Rh"}, "top": {"eV_against_the_top_on_the_structures_mesh": 0.0, "parting_O1–O2_Å": 1.51, "bonded": "O to 2 Rh; O to 1 Rh"}, "after": {"eV_against_the_top_on_the_structures_mesh": -1.09, "parting_O1–O2_Å": 2.76, "bonded": "O to 3 Rh; O to 1 Rh"}}, "at_the_top": {"bonds_to_the_slab_Å": {"O1–Rh(s)": [2.1, 2.1], "O3–Rh(s)": [2.0]}, "own_bonds_Å": {"O1–O2": 1.51, "O2–O3": 1.35}, "bader_charge_e": -0.69, "bader_charges_e": {"O1": -0.44, "O2": 0.06, "O3": -0.32}, "work_function_eV": {"the_layer_alone": 7.07, "with_it": 7.0}, "wavenumbers_cm-1": "237i 88 162 191 326 328 405 615 867", "to_the_nearest_spectators_Å": ["O2–O(l) 2.76", "O2–O(l) 2.76", "O3–C(l) 3.14"], "structure_Å": "O1 0.00 0.00 1.51; O2 1.01 -0.59 2.46; O3 2.04 -1.17 1.83; Rh(s) -0.50 -1.23 -0.11; Rh(s) 0.82 1.05 -0.11; Rh(s) 2.17 -1.26 -0.16; O(l) -0.54 -2.87 2.49; O(l) 2.21 1.90 2.49; C(l) 4.80 0.26 1.36"}}, "notes": ["On the clean face's lowest proposed path DFT found no saddle, as it only falls towards the products, so there is no top to compare."], "doubts": ["Some of these results are doubtful; see the notes after them."], "notes_on_the_results": {"doubts": ["On PET-MAD 20 of 56 starts of O3* broke up, so it may split where it reaches the slab, as most of those starts put it in a ready hole in the layer. Its state is only the lowest that stayed whole.", "In rev-vdW-DF2 1 of 3 starts of O2* on the clean face didn't stay as they were. The lowest of those became 2 O*, 2.59 eV below the given state, which may be short-lived."]}, "run_times": ["a search for a fragment's layers with the learned potential PET-MAD (104 atoms): 1,546 s on 16 vCPUs (AMD EPYC).", "anneals by molecular dynamics, and relaxations with a learned potential, and not DFT (84 atoms): 80 s on one shared H100.", "relaxations with a learned potential, and not DFT (84 atoms): 2 s on one shared H100.", "rev-vdW-DF2 relaxation of a slab in our DFT code, 4 runs (84 atoms): 51 to 101 s each on 16 vCPUs (AMD EPYC).", "rev-vdW-DF2 single point on a slab in our DFT code, with a search for lower electronic states, 4 runs (84 to 87 atoms): 41 to 441 s each on 16 vCPUs (AMD EPYC, Intel Xeon).", "a search for a fragment's poses with the learned potential PET-MAD (67 atoms): 278 s on 16 vCPUs (AMD EPYC).", "a search for a step's saddles with the learned potential PET-MAD, 2 runs (67 to 87 atoms): 606 to 1,199 s each on 16 vCPUs (AMD EPYC).", "a search for a fragment's poses among spectators with the learned potential PET-MAD (87 atoms): 570 s on 16 vCPUs (AMD EPYC).", "rev-vdW-DF2 search for a saddle and its ends in our DFT code, with the learned potential PET-MAD choosing the steps (87 atoms): 782 s on 16 vCPUs (Intel Xeon).", "r²SCAN+rVV10 single point on a slab in our DFT code, with a search for lower electronic states, 2 runs (84 to 87 atoms): 127 to 219 s each on 16 vCPUs (AMD EPYC, Intel Xeon).", "optB88-vdW single point on a slab in our DFT code, with a search for lower electronic states, 2 runs (84 to 87 atoms): 64 to 116 s each on 16 vCPUs (AMD EPYC, Intel Xeon).", "RPBE single point on a slab in our DFT code, with a search for lower electronic states, 2 runs (84 to 87 atoms): 76 to 157 s each on 16 vCPUs (Intel Xeon).", "rev-vdW-DF2 force constants of an adsorbate by finite differences in our DFT code (87 atoms): 718 s on 16 vCPUs (Intel Xeon)."]}